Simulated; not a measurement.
{"formula": "CaZnSbH", "space_group": "P3m1", "property": "Bader charges", "method": {"name": "r²SCAN, with Bader's analysis of the density", "program": "our DFT code", "known_error": "In our tests on over 100 crystals, our DFT code's and VASP's mean charges of an element differed by 0.01 e in the median, and by about 0.3 e at most, in perchlorates, where our DFT code's match a calculation with all the electrons."}, "notes": ["A Bader charge is not an oxidation state: in a salt it's usually smaller, and in an alloy it also counts how the atoms share the space.", "Our own script averages the atoms' charges, and gives any maximum of the density on a bond between two like atoms of a non-metal or metalloid to those atoms.", "The values leave out spin–orbit coupling.", "The remaining notes are on the crystal's structure and ground state.", "The gap in r²SCAN is typically 20 to 30% too narrow, by our tests.", "With spin–orbit coupling a gap in r²SCAN is usually too narrow, so it needn't be nearer the real one than the gap without."], "structure": {"cell": {"a": 4.332, "c": 4.825}, "sites": [["Ca", "1a", 0, 0, 0], ["Zn", "1b", "1/3", "2/3", 0.3966], ["Sb", "1c", "2/3", "1/3", 0.5559], ["H", "1b", "1/3", "2/3", 0.0502]], "relaxed_in": "r²SCAN", "starting_structure": "a calculated one from the Alexandria database"}, "values": {"mean_charges_e": {"Ca": 1.48, "Zn": 0.22, "Sb": -1.12, "H": -0.58}, "mean_basin_volumes_Å3": {"Ca": 14.7, "Zn": 16.3, "Sb": 38.0, "H": 9.3}}, "ground_state": {"method": "r²SCAN", "program": "our DFT code", "energy_above_hull_meV_per_atom": 0, "magnetic_order": "none"}, "run_times": {"this_property": ["Our DFT code, r²SCAN single point with Bader charges (4 atoms, 486 k-points): 9 s on 4 vCPUs (Intel Xeon)."]}}